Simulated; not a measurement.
{"step": "Ti(N(CH3)2)(Cp)* → Ti(N(CH3)2)* + (Cp)*", "abbreviations": {"Cp": "cyclopentadienyl, C5H5"}, "face": "C49-TiSi₂(021)", "about": "Part of a network of reactions for the thermal atomic layer deposition of TiSi2 on itself. The slab was cut from the crystal at rev-vdW-DF2's lattice (a = 3.537, b = 13.585, c = 3.572 Å), and is 8.6 Å thick, with its lowest 56% of atoms held and Si outermost. In rev-vdW-DF2 it had the lowest surface energy, by only 0.1%, of 34 endings of 9 low-index faces that aren't polar, each in its smallest cell, at chemical potentials midway between those of the film's equilibria with its two neighbouring solids. In rev-vdW-DF2's tests of this slab with Cl, CO and an adatom, a finer k-mesh than the energies' moved an energy of adsorption by up to 0.010 eV (0.7%), a wider cell (where the site was the same) by 0.01 eV (0.8%), and more held layers by 0.04 eV (3.3%), where the percentages are of those energies' mean size. By rev-vdW-DF2's static energies this ending would take up more Si even at the film's Si-poor limit, so a lone fragment here binds to a face that would probably be partly covered. The solid TiSi2 of a cycle's reactions is the usual form, against which this one's static energy is -0.015 eV an atom in rev-vdW-DF2. The film is taken to be this form of the crystal, though it may grow in another, or be amorphous.", "method": "Plane-wave PAW DFT in our DFT code. rev-vdW-DF2 made the structures and vibrations, from starts that learned potentials proposed, and r²SCAN+rVV10, optB88-vdW and RPBE are single points on those structures. optB88-vdW is close kin to rev-vdW-DF2, so their agreement shows little, and RPBE has no dispersion, so it binds large fragments too weakly. A star marks what is adsorbed. Each fragment is alone in its cell on a clean face, where a film that grows is crowded and rough. Energies are electronic, with no zero-point energy unless they say so. The slab is Ti30Si60, with its lowest 50 atoms held, in a cell of 1.36 nm² by 27.5 Å, with a dipole correction. Its k-mesh is 2×2 shifted for structures and 3×3 for energies, which are extrapolated from a Gaussian smearing of 0.2 eV. Each energy had a search for lower electronic states. rev-vdW-DF2's also tested for a magnet, and the other methods have spin only where it found one. Wavenumbers are with the slab held still, so by the reduced mass the stretch of a bond to one of its atoms is too low, by up to about half where that atom is much the lighter. Reactants and products are each at their lowest found, and apart, from runs that aren't among those timed here. Atoms count as bonded within 1.22 times the sum of their covalent radii plus 0.1 Å, and hollows of different stacking aren't told apart.", "search": "The learned potential PET-MAD began 32 scans, and refined the lowest, which it also tried at 24 other places. Another learned potential climbed from 32 copies of the lowest tops. DFT tried 3 of the lowest paths, and a lower one may exist. Moves between sites and conformers are taken to be faster than the step. One calculator jumped between all these structures, which is the likely cause of any warning on its trajectory's energy.", "known_errors": ["Against 15 barriers of small molecules on Ru, Rh, Ir and NiAl, derived from measurements (three are those of functionals that match molecular beams, one of them RPBE), the mean absolute error was 0.41 eV (46% of the mean size) in rev-vdW-DF2, 0.50 (55%) in r²SCAN+rVV10, 0.35 (39%) in optB88-vdW and 0.16 (18%) in RPBE. On average rev-vdW-DF2 put the 7 from the gas 0.56 eV (77%) too low, the 5 splittings on the surface 0.29 eV (31%) too low and the 3 recombinations 0.28 eV (22%) too high. In rev-vdW-DF2, 29 differences between them of over 0.2 eV (0.87 on average) were 58% off, and 86% had the right sign. So rev-vdW-DF2 missed our pass mark (0.2 eV and 25%, with differences under 50% off and 85% right in sign). RPBE met it. Trends between faces are barely tested. No measured case had a halogen, a precursor or a large ligand, or was on Mo or a silicide.", "In all 26 whole reactions that were checked against tabulated enthalpies (of metal halides, carbonyls and RuO₄), all four methods put the way from the gaseous precursor to the film too far uphill, by a mean 1.6 to 1.9 eV a molecule (47% to 57% of the mean size). Their spread doesn't show this error, and how it's shared among the steps is unknown.", "A random 162 steps were searched again on PET-MAD alone, about three times as hard and from another seed. In rev-vdW-DF2 its top was over 0.1 eV lower (about 14% of a typical barrier) in 24, and that much higher in 11. Only 10 of the lower ones were converged saddles that lead to the products, and those were at most 0.5 eV lower.", "As a test of the program alone, VASP made r²SCAN+rVV10 single points on the same structures for 1099 steps of smaller fragments without spin. Its barriers differed from our DFT code's by a mean 0.004 eV (0.6% of their mean size), and by at most 0.03."], "outcome": "The top is a saddle that was converged on DFT's forces, with a negative curvature along its mode. DFT relaxations from its two sides gave the structures before and after it. Those could stop at 0.05 eV/Å, so either may be a shelf and no true minimum.", "top_above_the_reactants_eV": {"rev-vdW-DF2": 1.49, "r²SCAN+rVV10": 1.64, "optB88-vdW": 1.47, "RPBE": 1.19, "range": "0.45 eV, 31% of their mean size (0.17 eV without RPBE)"}, "reaction_energy_eV": {"rev-vdW-DF2": 0.87, "r²SCAN+rVV10": 0.94, "optB88-vdW": 0.85, "RPBE": 0.5, "range": "0.44 eV, 56% of their mean size (0.09 eV without RPBE)", "signs": "agree"}, "rates": {"about": "By transition-state theory, at kT/h over the highest in free energy of the top and the two sides, with no tunnelling, diffusion or count of equivalent paths. Where two fragments meet, a constant is per site, and is to be multiplied by both coverages. The adsorbate's atoms vibrate harmonically on a rigid slab, with imaginary modes and those under 50 cm⁻¹ raised to that, which understates the entropy of what is loosely bound.", "°C": [200, 300, 400], "forward": {"rev-vdW-DF2_zero_point_change_to_the_top_eV": -0.13, "rev-vdW-DF2_prefactor_over_the_top_at_300_°C_per_s": "1.7e+14", "log10_rate_constant_per_s": {"rev-vdW-DF2": [-0.4, 2.2, 4.1], "r²SCAN+rVV10": [-2.0, 0.9, 3.0], "optB88-vdW": [-0.2, 2.4, 4.2], "RPBE": [2.8, 4.9, 6.3], "range": [4.8, 4.0, 3.3], "range_without_RPBE": [1.8, 1.5, 1.2]}}, "backward": {"rev-vdW-DF2_zero_point_change_to_the_top_eV": -0.04, "rev-vdW-DF2_prefactor_over_the_top_at_300_°C_per_s": "3.0e+12", "log10_rate_constant_per_s": {"rev-vdW-DF2": [6.3, 7.4, 8.2], "r²SCAN+rVV10": [5.5, 6.8, 7.6], "optB88-vdW": [6.3, 7.4, 8.2], "RPBE": [5.6, 6.8, 7.7], "range": [0.8, 0.6, 0.6], "range_without_RPBE": [0.8, 0.6, 0.6]}}}, "in_rev-vdW-DF2": {"apart": {"Ti(N(CH3)2)(Cp)*": "Ti to 4 Si and 2 Ti; N to 1 Si", "Ti(N(CH3)2)*": "Ti to 4 Si and 2 Ti", "(Cp)*": "C to 1 Si"}, "along_the_path": {"before": {"eV_against_the_top_on_the_structures_mesh": -1.1, "parting_Ti1–C15_Å": 2.39, "bonded": "Ti to 3 Si and 2 Ti; N to 1 Ti"}, "top": {"eV_against_the_top_on_the_structures_mesh": 0.0, "parting_Ti1–C15_Å": 2.7, "bonded": "Ti to 3 Si and 2 Ti; C to 1 Si"}, "after": {"eV_against_the_top_on_the_structures_mesh": -0.25, "parting_Ti1–C15_Å": 3.86, "bonded": "Ti to 4 Si and 2 Ti; C to 1 Si"}}, "at_the_top": {"bonds_to_the_slab_Å": {"Ti1–Si(s)": [2.46, 2.56, 2.75], "Ti1–Ti(s)": [3.01, 3.09], "C11–Si(s)": [2.24]}, "own_bonds_Å": {"Ti1–N6": 1.93, "C2–N6": 1.45, "N6–C7": 1.45, "C11–C13": 1.44, "C13–C15": 1.4, "C15–C17": 1.45, "C11–C19": 1.45, "C17–C19": 1.39}, "bader_charge_e": 0.49, "bader_charges_e": {"Ti1": 1.35, "C2": 0.34, "N6": -1.1, "C7": 0.31, "C11": -0.28, "C13": -0.05, "C15": -0.15, "C17": -0.13, "C19": -0.05}, "work_function_eV": {"clean": 4.95, "with_it": 4.14}, "d_band_centre_of_the_bonded_atoms_when_clean_eV": 1.01, "largest_move_of_a_slab_atom_Å": 0.24, "wavenumbers_cm-1": "31i 49 56 73 88 95 115 133 143 156 158 169 212 239 267 325 340 538 564 585 679 722 758 810 811 842 853 918 965 991 1028 1033 1044 1048 1094 1097 1130 1221 1229 1300 1343 1378 1389 1399 1410 1423 1427 1431 1445 2855 2861 2899 2906 2938 3014 3052 3081 3120 3131 3138", "structure_Å": "Ti1 0.00 0.00 0.86; C2 2.26 -0.77 2.85; H3 2.32 -1.69 2.25; H4 3.27 -0.32 2.88; H5 1.98 -1.03 3.89; N6 1.30 0.15 2.28; C7 1.23 1.40 3.03; H8 0.93 1.21 4.08; H9 0.50 2.10 2.59; H10 2.21 1.91 3.05; C11 -3.75 -1.57 2.22; H12 -4.73 -1.96 2.53; C13 -3.42 -0.17 2.36; H14 -4.13 0.65 2.28; C15 -2.06 -0.06 2.61; H16 -1.55 0.87 2.88; C17 -1.49 -1.39 2.68; H18 -0.48 -1.65 2.99; C19 -2.52 -2.30 2.47; H20 -2.44 -3.39 2.53; Si(s) -0.19 -0.14 -1.88; Ti(s) -0.38 2.39 -1.06; Ti(s) 2.33 0.07 -1.04; Si(s) -2.18 0.44 -0.40; Si(s) 0.64 -2.06 -0.31; Si(s) -4.24 -2.10 0.10"}}, "run_times": ["a search for a fragment's poses with the learned potential PET-MAD (110 atoms): 1,000 s on 16 vCPUs (Intel Xeon).", "a search for a step's saddles with the learned potential PET-MAD (110 atoms): 3,149 s on 16 vCPUs (AMD EPYC).", "rev-vdW-DF2 search for a saddle and its ends in our DFT code, with the learned potential PET-MAD choosing the steps, 2 runs (110 atoms): 2,676 to 4,384 s each on 16 vCPUs (Intel Xeon).", "rev-vdW-DF2 relaxation of a slab in our DFT code (90 atoms): 52 s on 16 vCPUs (Intel Xeon).", "rev-vdW-DF2 single point on a slab in our DFT code, with a search for lower electronic states, 3 runs (90 to 110 atoms): 22 to 1,080 s each on 16 vCPUs (AMD EPYC, Intel Xeon).", "r²SCAN+rVV10 single point on a slab in our DFT code, with a search for lower electronic states, 2 runs (90 to 110 atoms): 124 to 304 s each on 16 vCPUs (AMD EPYC).", "optB88-vdW single point on a slab in our DFT code, with a search for lower electronic states, 2 runs (90 to 110 atoms): 68 to 91 s each on 16 vCPUs (AMD EPYC, Intel Xeon).", "RPBE single point on a slab in our DFT code, with a search for lower electronic states, 2 runs (90 to 110 atoms): 38 to 44 s each on 16 vCPUs (AMD EPYC, Intel Xeon).", "searches for saddles and their ends with a learned potential, and not DFT (110 atoms): 50 s on one shared H100.", "rev-vdW-DF2 force constants of an adsorbate by finite differences in our DFT code, 4 runs (110 atoms): 592 to 1,319 s each on 16 vCPUs (AMD EPYC, Intel Xeon)."]}